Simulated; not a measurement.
{"formula": "Sc2AgGa3", "space_group": "Pmm2", "property": "magnetic ground state among collinear orders", "method": {"name": "r²SCAN", "program": "dft", "known_error": "On metals with no moment on V to Ni or in an f shell in our tests, it told rightly whether a magnet has a net moment or is an antiferromagnet in 4 of 7, gave moments to 7 of 18 that have no magnetic order, and made weak magnets' moments several times too large. Its competing phases and elements may have used any of our builds. Put on one zero, their energies agreed within 0.13 meV per atom in nine of ten, but about one magnetic run in fifty ended in another state."}, "notes": ["The moments are spins alone, and a site's is that within a sphere whose radius is about 0.4 of its atom's shortest bond.", "A label such as Sc1 counts that element's sites, in the structure's order.", "This is the lowest state found from seven collinear starts."], "caution": "Some of these results are doubtful; see the notes after them.", "values": {"magnetic_order": "ferromagnetic", "kind_of_order_is_decided_in_this_method": false, "net_moment_μB_per_formula_unit": 0.23, "magnetisation_T": 0.025, "site_moments_μB": {"Sc1": 0.04, "Sc2": 0.1}, "spin_polarisation_at_fermi_level_percent": -14}, "structure": {"cell": {"a": 3.227, "b": 4.407, "c": 7.589}, "sites": [["Sc", "1a", 0, 0, 0], ["Sc", "1b", 0, 0.5, 0.4801], ["Ag", "1c", 0.5, 0, 0.6597], ["Ga", "1c", 0.5, 0, 0.3241], ["Ga", "1d", 0.5, 0.5, 0.1552], ["Ga", "1d", 0.5, 0.5, 0.8242]], "relaxed_in": "r²SCAN", "starting_structure": "a calculated one, made by putting other elements into a structure from the Materials Project or the Crystallography Open Database and relaxing it with the learned potential PET-OMat"}, "ground_state": {"method": "r²SCAN", "program": "dft", "energy_above_hull_meV_per_atom": 7}, "notes_on_the_results": {"notes": ["Its moments are too faint for the states to be ranked, so the kind of order isn't decided.", "The polarisation is averaged over about 0.1 eV, and is negative since it favours the minority spin.", "The crystal lies 7 meV per atom above another structure of this formula, one built by analogy with a form of Y₂AgGa₃, in space group P3m1.", "DFT often gives a metal weak moments that the real one lacks, so this one's may not be real."]}}